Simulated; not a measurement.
{"film": "amorphous InGaZnO₄ of low density (5.24 g/cm³)", "defect": "an oxygen vacancy", "method": "Plane-wave PAW DFT in VASP 6.6.1, with the potentials In_d, Ga_d_GW, Zn, O and H, at 450 eV, in a periodic amorphous cell of about 72 metal atoms, made self-consistent at the one k-point (¼, ¼, ¼). Each run begins with a rough one in PBEsol, which in a charged cell gives a BRMIX warning, as it starts from neutral atoms. Every run is a single point at a structure that r²SCAN relaxed in our DFT code, in a cell that a learned potential had quenched. A defect's structure is a minimum from a search about one site. It needn't be the lowest there, nor its charge the stable one. The cell has one defect for about 100 O, and a uniform background cancels any charge. Its O are matched to the perfect film's by the least movement, which also names any vacant site, and a distance from the defect is from the nearest of that site and its H. The O K edge is the absorption of X-rays by one O's 1s electron, in the dipole approximation, as the mean of three polarisations. The cell is made self-consistent, without spin, with a whole 1s electron or half of one taken from that O and from the cell, in the meta-GGA r²SCAN or LAK. With that density held, the empty levels are found at four special k-points. A line's energy is its level, plus the cost in total energy of the whole hole in the same functional, plus one constant for each method, which puts crystalline ZnO's highest peak at 537.6 eV, the median of seven published spectra, which span 1.1 eV. Lines are Gaussians, 1 eV wide at half height, and there are no vibrations or excitations of a second electron. Everything is for 528 to 548 eV. The edge is where the cross-section first reaches 0.25 Mb, the mean energy is weighted by it, and a peak is a maximum that stands out by 3% of the highest. An initial-state shift is the depth of r²SCAN's 1s level with no hole, less the mean in the perfect cell. For that, the levels of the half of the atoms that lie furthest from the defect are aligned with the perfect cell's. The O is the hydroxyl's, or at a vacancy the one within 4 Å whose level the vacancy changes most, up or down. It's compared with the O at the same site of the perfect film. A film's spectrum would be the mean over all its O. The initial-state shifts aren't corrected for the charged defect's periodic images or background. In, Ga and Zn count as bonded to O within 2.65, 2.35 and 2.5 Å, and to H within 2.45, 2.2 and 2.25, and H to O within 1.3.", "film's_making": "The film is modelled by 8 cubic, periodic and stoichiometric cells of 168 atoms, with no surface and no hydrogen of their own. A learned potential cooled each from a melt, at 10 K/ps from 1,900 to 700 K, in a swollen box that it then released, which left it less dense, with wider voids. r²SCAN relaxed the cells to zero pressure, though a cube keeps a shear stress of about 1 GPa, and aged them: it put a vacancy (neutral, and +2) or a proton at each O, or a hydride beside each metal atom, relaxed, undid that and relaxed again, and kept any form that was over 0.04 eV lower with no O–O or metal–metal bond. A wider search can still find lower ones. A sputtered or ALD film isn't made so, and its structure may differ.", "known_errors": "At three sites in r²SCAN with a whole hole, a 3×3×3 mesh in place of the four k-points changed the cross-section by 1% on average, and moved the edge and peaks by at most 0.1 eV, though a faint peak can come or go. No larger cell was tried, and no second code has repeated a spectrum.", "lab_check": "Six measured peaks of crystalline β-Ga₂O₃, In₂O₃ and Mg(OH)₂ were compared with our nearest ones. On the scale that we had fixed beforehand, from the highest peaks of ZnO and MgO, r²SCAN's with a whole hole were 1.0 eV off on average, or 30% of the peaks' spacing, which misses our bar of 15%. That matched different peaks of MgO, so after seeing the spectra we set the scale here on ZnO alone. On it the miss is 0.5 eV (15%) with a whole hole in either functional, which is no fresh test. Half a hole does as well on the oxides, but gives no separate first peak in the hydroxide. The heights weren't checked, and we found no measured spectrum of a film like these or of a defect.", "series": "O K edges: oxygen vacancies in amorphous InGaZnO₄ of low density (5.24 g/cm³)", "cell": {"name": "cell 5, site 151", "atoms_with_no_defect": "In24 Ga24 Zn24 O96", "side_Å": 13.19, "film's_density_g/cm³": 5.24}, "charge": "+2", "metals_about_the_vacant_site_in_the_perfect_film": "Ga2Zn", "atoms_within_4_Å_of_the_defect_or_described_below,_by_their_numbers_in_this_cell,_xyz_in_Å": "the vacant site: 0.00 0.00 0.00; O 94: -0.10 1.52 -1.67; Zn 70: 1.38 0.33 -1.82; Ga 25: -1.88 0.68 -1.54; Ga 42: 0.79 0.84 2.42; O 76: -2.16 1.79 -0.03; O 100: 1.32 -1.46 -2.33; O 108: 1.39 -1.07 2.56; O 96: -0.92 0.17 3.02; O 157: 0.04 2.57 1.85; In 10: -0.60 3.19 -0.23; O 137: -1.51 -0.73 -2.88; O 111: -3.20 -0.54 -0.97; O 102: -0.48 -3.35 0.67; O 153: 2.95 1.18 -1.35; O 131: 2.54 1.36 2.00; O 163: 3.25 -1.31 0.13; Ga 44: -0.14 -1.89 -3.35; In 23: -3.00 -0.10 2.53; O 79: -2.28 -2.08 2.43; In 22: -0.37 -1.89 3.47; In 9: 3.86 0.90 0.45", "about_this_form": ["The film doesn't go back once this defect is undone, so its changes include a lasting rearrangement."], "O": "atom 137", "is": "the most changed O within 4 Å", "neighbours_(and_how_many_O_each_metal_has)": "Ga at 1.85 Å (4 O), Ga at 1.99 Å (5 O), In at 2.23 Å (6 O), In at 2.47 Å (5 O)", "from_the_defect_Å": 3.33, "in_the_perfect_film": "Ga at 1.91 Å (4 O), Ga at 1.91 Å (4 O), In at 2.33 Å (5 O), In at 2.42 Å (6 O)", "moved_from_there_Å": 0.35, "initial-state_shift_in_r²SCAN_eV": -0.08, "of_which_the_change_from_the_perfect_film_eV": -0.7, "absorption_in_the_perfect_film": {"cross-section_in_Mb_at_every_0.5_eV_from_528_eV": {"r²SCAN, whole hole": "0.00 0.00 0.00 0.00 0.00 0.00 0.00 0.02 0.09 0.25 0.59 0.96 1.15 1.16 1.03 0.98 0.96 0.83 0.70 0.72 0.74 0.73 0.75 0.70 0.66 0.59 0.52 0.46 0.42 0.36 0.31 0.31 0.31 0.26 0.25 0.28 0.30 0.30 0.30 0.32 0.36", "r²SCAN, half a hole": "0.00 0.00 0.00 0.00 0.00 0.00 0.02 0.06 0.14 0.29 0.53 0.79 0.99 1.05 1.03 1.05 0.99 0.90 0.93 1.00 0.98 1.03 1.01 0.90 0.82 0.76 0.70 0.66 0.57 0.47 0.45 0.42 0.34 0.31 0.33 0.34 0.34 0.33 0.35 0.39 0.39", "LAK, whole hole": "0.00 0.00 0.00 0.00 0.00 0.00 0.00 0.03 0.10 0.28 0.61 0.93 1.12 1.13 1.03 0.98 0.93 0.77 0.65 0.69 0.69 0.67 0.69 0.67 0.63 0.57 0.51 0.48 0.43 0.36 0.31 0.32 0.30 0.26 0.25 0.28 0.29 0.29 0.29 0.32 0.35"}, "peaks_in_eV_(and_Mb)": {"r²SCAN, whole hole": "534.3 (1.18), 538.9 (0.75)", "r²SCAN, half a hole": "534.4 (1.05), 538.7 (1.05)", "LAK, whole hole": "534.3 (1.15), 537.7 (0.71)"}, "edge_eV": {"r²SCAN, whole hole": 532.5, "r²SCAN, half a hole": 532.39, "LAK, whole hole": 532.45}, "mean_energy_eV": {"r²SCAN, whole hole": 538.38, "r²SCAN, half a hole": 538.74, "LAK, whole hole": 538.37}}, "absorption_with_the_defect": {"cross-section_in_Mb_at_every_0.5_eV_from_528_eV": {"r²SCAN, whole hole": "0.00 0.00 0.00 0.00 0.00 0.01 0.03 0.08 0.20 0.44 0.70 0.91 0.95 0.86 0.83 0.75 0.63 0.66 0.79 0.86 0.78 0.66 0.65 0.70 0.68 0.67 0.71 0.71 0.61 0.49 0.43 0.41 0.37 0.35 0.35 0.34 0.32 0.31 0.30 0.30 0.29", "r²SCAN, half a hole": "0.00 0.00 0.00 0.00 0.01 0.02 0.06 0.12 0.24 0.40 0.62 0.82 0.88 0.94 0.89 0.71 0.63 0.70 0.87 1.00 0.96 0.83 0.81 0.80 0.78 0.84 0.95 0.95 0.81 0.66 0.60 0.53 0.48 0.46 0.44 0.41 0.39 0.38 0.36 0.34 0.33", "LAK, whole hole": "0.00 0.00 0.00 0.00 0.00 0.01 0.04 0.11 0.25 0.48 0.71 0.86 0.85 0.81 0.84 0.73 0.60 0.67 0.80 0.81 0.69 0.60 0.61 0.66 0.64 0.63 0.69 0.70 0.60 0.50 0.44 0.42 0.38 0.35 0.34 0.33 0.31 0.29 0.29 0.29 0.29"}, "peaks_in_eV_(and_Mb)": {"r²SCAN, whole hole": "533.8 (0.96), 537.5 (0.86), 539.6 (0.70), 541.2 (0.72)", "r²SCAN, half a hole": "534.6 (0.95), 537.6 (1.01), 541.2 (0.97)", "LAK, whole hole": "533.7 (0.88), 534.9 (0.84), 537.2 (0.83), 539.6 (0.66), 541.3 (0.71)"}, "edge_eV": {"r²SCAN, whole hole": 532.12, "r²SCAN, half a hole": 532.03, "LAK, whole hole": 531.99}, "mean_energy_eV": {"r²SCAN, whole hole": 538.73, "r²SCAN, half a hole": 539.11, "LAK, whole hole": 538.7}}, "change_from_the_perfect_film_eV": {"edge": {"r²SCAN, whole hole": -0.38, "r²SCAN, half a hole": -0.37, "LAK, whole hole": -0.45}, "mean energy": {"r²SCAN, whole hole": 0.35, "r²SCAN, half a hole": 0.37, "LAK, whole hole": 0.34}}, "run_times": ["r²SCAN ground state, with core levels and field gradients, in VASP, 2 runs (167 to 168 atoms): 764 to 902 s each on 16 vCPUs (AMD EPYC, Intel Xeon).", "r²SCAN single point with a core hole, and its absorption at that density, in VASP, 2 runs (167 to 168 atoms): 2,357 to 3,521 s each on 16 vCPUs (AMD EPYC).", "r²SCAN single point with half a core hole, and its absorption at that density, in VASP, 2 runs (167 to 168 atoms): 1,448 to 2,347 s each on 16 vCPUs (AMD EPYC).", "LAK single point with a core hole, and its absorption at that density, in VASP, 2 runs (167 to 168 atoms): 1,755 to 3,905 s each on 16 vCPUs (AMD EPYC, Intel Xeon).", "LAK ground state, with core levels and field gradients, in VASP, 2 runs (167 to 168 atoms): 550 to 965 s each on 16 vCPUs (AMD EPYC)."]}